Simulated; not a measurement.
{"formula": "Nb2RuPd6", "space_group": "C2/m", "property": "Mössbauer parameters", "of": {"nucleus": "99Ru"}, "method": {"name": "r²SCAN", "program": "dft", "known_error": "In our tests its isomer shifts missed 11 measured ones by 0.06 mm/s on average, of a range of 1.9."}, "notes": ["The parameters are for atoms at rest. Velocities are for the γ ray of 89.4 keV. The coupling is eQVzz, for the excited level's tabulated quadrupole moment Q of +231 mb (Stone, IAEA, INDC(NDS)-0833, 2021).", "The isomer shift is against Ru metal, from the density at the nucleus by a straight line that is fitted to the measured shifts of 11 sites. Four of those are complex ions, which we calculated in salts of our own choice. We haven't compared this nucleus's calculated couplings with measured ones."], "values": {"sites": {"Ru": {"isomer_shift_mm_per_s": -0.11, "quadrupole_coupling_mm_per_s": -0.62, "Vzz_1e21_V_per_m2": -8.06, "asymmetry": 0.13, "Vzz_axis": "at 85° to its shortest bond (to Nb)"}}}, "structure": {"cell": {"a": 12.023, "b": 3.841, "c": 6.263, "beta": 108.72}, "sites": [["Nb", "4i", 0.4429, 0, 0.6919], ["Ru", "2a", 0, 0, 0], ["Pd", "4i", 0.1057, 0, 0.662], ["Pd", "4i", 0.2204, 0, 0.335], ["Pd", "4i", 0.3342, 0, 1]], "relaxed_in": "r²SCAN", "starting_structure": "a calculated one from the Alexandria database"}, "ground_state": {"method": "r²SCAN", "program": "dft", "energy_above_hull_meV_per_atom": 76, "magnetic_order": "none"}, "notes_on_the_results": {"notes": ["By Löwdin's projections, Ru's d orbitals hold 7.39 electrons, and dxy + dx²−y² − (dxz + dyz)/2 − dz² is 0.00, with z along the axis of Vzz. These counts move charge from anions to cations, so they compare only between sites with like neighbours, and to about 0.03 electron. A positive imbalance makes Vzz more positive, but uneven p orbitals, which aren't counted, often outweigh it."]}, "run_times": {"this_property": ["r²SCAN single point with electric field gradients, 2 runs (9 atoms): 18 s (1,470 k-points) and 78 s (3,087 k-points) on 16 vCPUs.", "r²SCAN single point (9 atoms, 800 k-points): 29 s on 16 vCPUs (Intel Xeon).", "Together these used 33 vCPU-minutes."]}}